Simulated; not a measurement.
{"formula": "La4As2O3S6", "space_group": "Iba2", "property": "surface energy and band edges", "of": {"face": "(1 0 0)", "termination": "AsS, with S at 0.38 Å, S at 2.05 Å and La at 3.19 Å beneath it as cut"}, "method": {"name": "r²SCAN on a slab, with HSE06 for the band edges that are marked so", "program": "dft", "known_error": "In our tests on ten faces, ionisation energies were on average 0.4 eV off in HSE06 and 0.8 in r²SCAN, and up to 1.1 and 1.7 too low (MgO), and seven faces' affinities 0.3 and 0.4 eV off on average, and up to 0.9 and 1.2; the surface energy is untested."}, "notes": ["The band edges are the crystal's own, and leave out the face's states in the gap.", "The cut isn't flat, but goes round some atoms.", "The cut breaks 14.2 La–S (3.03 to 3.17 Å) bonds per nm², for the two new faces together.", "The slab is bare and stoichiometric. A learned potential (PET-OMat) chose its cut and starting positions, from which r²SCAN relaxed it, with its middle held. A reconstruction may have been missed.", "The remaining notes are on the crystal's structure and ground state.", "The gap in r²SCAN is typically 20 to 30% too narrow, by our tests."], "caution": "Some of these results are doubtful; see the notes after them.", "values": {"surface_energy_J_per_m2": 0.59, "ionisation_energy_eV": 6.64, "electron_affinity_eV": 4.49, "ionisation_energy_hse06_eV": 6.99, "electron_affinity_hse06_eV": 4.27, "gap_at_face_eV": 1.82, "filled_surface_states_above_valence_top_eV": 0.33, "tensile_surface_stress_averaged_over_directions_N_per_m": 0.2, "outer_atoms_move_out_from_slab_middle_A": {"S": -0.19, "As": -0.39}}, "structure": {"cell": {"a": 12.142, "b": 19.193, "c": 5.887}, "sites": [["La", "8c", 0.101, 0.0745, 0.0004], ["La", "8c", 0.1082, 0.2212, 0.5], ["As", "8c", 0.1259, 0.3939, 0.1117], ["O", "4a", 0, 0, 0.2569], ["O", "8c", 0.0004, 0.1559, 0.7553], ["S", "8c", 0.1325, 0.2784, 0.0021], ["S", "8c", 0.1605, 0.3757, 0.48], ["S", "8c", 0.202, 0.0758, 0.4996]], "relaxed_in": "r²SCAN", "starting_structure": "a calculated one from the Materials Project", "slab": {"atoms": 90, "thickness_A": 18.2, "surface_cell": {"a": 5.89, "b": 19.19, "gamma": 90.0}}}, "ground_state": {"method": "r²SCAN", "program": "dft", "energy_above_hull_meV_per_atom": 0, "magnetic_order": "none"}, "notes_on_the_results": {"notes": ["Relaxing moves S atoms by up to 2.5 Å, so the values are of a face that has rearranged, and may no longer end as it was cut.", "The surface stress isn't converged with thickness: a thinner slab gives -0.1 N/m.", "Another cut of this face gives 0.55 J/m²."]}, "run_times": {"this_property": ["The learned potential PET-OMat, first guess at the structure, which DFT may not use (30 atoms): 8 s on 4 vCPUs (AMD EPYC).", "The learned potential PET-OMat, screening and relaxations of candidate slabs, 4 runs: from 95 s (at most 128 atoms, 1 face) to 7.8 min (at most 128 atoms, 14 faces) on 16 vCPUs, summing to 14 min.", "r²SCAN relaxation in a fixed cell, 10 runs (cell with vacuum): from 32 s (60 atoms, 3 k-points, 7 steps) to 1.9 min (90 atoms, 9 k-points, 6 steps) on 16 vCPUs (AMD EPYC), summing to 12 min.", "r²SCAN single point, 15 runs (cell with vacuum): from 13 s (60 atoms, 3 k-points) to 76 s (90 atoms, 8 k-points) on 16 vCPUs (AMD EPYC), summing to 10 min.", "r²SCAN single point, 3 runs (30 atoms): from 33 s (32 k-points) to 65 s (24 k-points) on 4 vCPUs, summing to 2.3 min.", "r²SCAN single point with band energies, 5 runs (90 atoms, 8 k-points, cell with vacuum): from 2.8 min (bands at 18 k-points) to 3.9 min (bands at 13 k-points) on 16 vCPUs (AMD EPYC), summing to 16 min.", "r²SCAN single point with band energies (30 atoms, 16 k-points, bands at 1 k-point): 27 s on 4 vCPUs (Intel Xeon).", "HSE06 single point with band energies (30 atoms, 16 k-points, bands at 1 k-point): 32 s on 32 vCPUs (AMD EPYC).", "HSE06 single point, 5 runs (60 atoms, cell with vacuum): from 94 s (3 k-points) to 4.0 min (9 k-points) on 16 vCPUs, summing to 14 min.", "Together these used 18 vCPU-hours.", "These runs were for 5 cuts of its faces together."]}}